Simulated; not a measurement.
{"formula": "Ca3V2Cu2P4", "space_group": "P-3m1", "property": "orbital make-up of the electronic states", "method": {"name": "r²SCAN, with Löwdin's projections of the states", "program": "our DFT code", "known_error": "In our tests on 61 crystals, our DFT code and VASP agreed within 0.05 eV on a centre and 1 point on a share nine times in ten, but another choice of orbitals often changes a share by 10 to 60% of itself, and typically moves a centre by 0.1 eV, or by 0.3 for an early metal's d and 0.7 for a metal's p."}, "notes": ["Our DFT code projects the states on free atoms' orbitals, made orthogonal by Löwdin's method, and our own script averages over energy, so counts and shares are approximate.", "A shell's centre is the mean energy of the middle 80% of its filled states, over all its element's atoms, and its marks are the means around their 10% and 90% points. Its count includes its share of the bonds, so a formally empty shell has one too.", "Energies are from the Fermi level, and states are counted down to −12 eV, or −17 for V 3d and P 3p. A shell may have gaps between its marks, so its centre is a mean and needn't be a level. Weight in a distant band can pull a mark far out, and the centre too.", "Densities of states are of both spins, and are converged to about 5%, except beside narrow peaks and in dips. Those at the Fermi level are averaged over about 0.1 eV, so beside a steep edge they take in its tail.", "The rest of the states lies in shells that aren't named, such as most elements' outer s, or in no orbital, as between the atoms. Most metals' empty p shells aren't projected on, so their neighbours' counts and shares take in part of that weight.", "The empty d shell of Ca is projected on for the shares, and not for the counts.", "The d shell of Ca is wide enough to take in part of the neighbours' states, so its weight at the Fermi level can be too high."], "caution": "The crystal's structure or ground state is in some doubt; see the notes after the results.", "values": {"filled_shells": {"V 3d": {"electrons_per_atom": 3.9, "centre_eV": -1.83, "lower_mark_eV": -4.4, "upper_mark_eV": -0.4}, "Cu 3d": {"electrons_per_atom": 9.8, "centre_eV": -3.57, "lower_mark_eV": -4.7, "upper_mark_eV": -2.2}, "P 3p": {"electrons_per_atom": 4.5, "centre_eV": -3.44, "lower_mark_eV": -5.2, "upper_mark_eV": -1.4}}, "states_at_the_fermi_level_per_eV_per_atom": 0.32, "mean_states_per_eV_per_atom_in_ranges_from_the_fermi_level": {"−1.5 to 0 eV": 0.5, "−0.3 to 0 eV": 0.33, "0 to 0.3 eV": 0.22, "0 to 1.5 eV": 0.5}, "shares_at_the_fermi_level_percent": {"V 3d": 58, "Ca 3d": 15, "P 3p": 13, "Cu 3d": 4, "the rest": 10}, "states_at_the_fermi_level_per_eV_per_atom_of_its_element": {"Ca 3d": 0.18, "V 3d": 1.01, "Cu 3d": 0.068, "P 3p": 0.11}}, "structure": {"cell": {"a": 3.944, "c": 15.04}, "sites": [["Ca", "1a", 0, 0, 0], ["Ca", "2c", 0, 0, 0.2679], ["V", "2d", "1/3", "2/3", 0.4477], ["Cu", "2d", "1/3", "2/3", 0.8653], ["P", "2d", "1/3", "2/3", 0.1328], ["P", "2d", "1/3", "2/3", 0.6096]], "relaxed_in": "r²SCAN", "starting_structure": "a calculated one from the Open Quantum Materials Database"}, "ground_state": {"method": "r²SCAN", "program": "our DFT code", "energy_above_hull_meV_per_atom": 54, "magnetic_order": "antiferromagnetic"}, "notes_on_the_results": {"notes": ["Within 1.5 eV of the Fermi level the density of states, per eV and atom and averaged over about 0.1 eV, is highest (1.20) at −1.15 eV. It stays above half of that from −1.33 to −0.98 eV. Within 1.5 eV of the Fermi level it is lowest (0.15) at −0.85 eV.", "The remaining notes are on the crystal's structure and ground state.", "Only some starts reach its moments, and DFT often gives such a metal moments that the real one lacks, so this one's may not be real."]}, "run_times": {"this_property": ["Our DFT code, r²SCAN single point with density of states, 2 runs (22 atoms, 300 k-points, 1,083-point k-mesh for the density of states, spin-polarised): 2.4 to 2.7 min each on 16 vCPUs (AMD EPYC).", "Of these, the runs added for the analysis of the shells (methods run: r²SCAN) used 43 vCPU-minutes.", "Of these, the runs added for the analysis of the Fermi level (methods run: r²SCAN) used 38 vCPU-minutes.", "A calculation may also rest on runs that weren't added for it."]}}